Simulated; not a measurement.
{"formula": "CuCoCr4S8", "space_group": "F-43m", "property": "orbital make-up of the electronic states", "method": {"name": "r²SCAN, with Löwdin's projections of the states", "program": "our DFT code", "known_error": "In our tests on 61 crystals, our DFT code and VASP agreed within 0.05 eV on a centre and 1 point on a share nine times in ten, but another choice of orbitals often changes a share by 10 to 60% of itself, and typically moves a centre by 0.1 eV, or by 0.3 for an early metal's d and 0.7 for a metal's p."}, "notes": ["Our DFT code projects the states on free atoms' orbitals, made orthogonal by Löwdin's method, and our own script averages over energy, so counts and shares are approximate.", "A shell's centre is the mean energy of the middle 80% of its filled states, over all its element's atoms, and its marks are the means around their 10% and 90% points. Its count includes its share of the bonds, so a formally empty shell has one too.", "Energies are from the Fermi level, and states are counted down to −12 eV, or −17 for Cr 3d and S 3p. A shell may have gaps between its marks, so its centre is a mean and needn't be a level. Weight in a distant band can pull a mark far out, and the centre too.", "Densities of states are of both spins, and are converged to about 5%, except beside narrow peaks and in dips. Those at the Fermi level are averaged over about 0.1 eV, so beside a steep edge they take in its tail.", "The rest of the states lies in shells that aren't named, such as most elements' outer s, or in no orbital, as between the atoms. Most metals' empty p shells aren't projected on, so their neighbours' counts and shares take in part of that weight.", "The remaining notes are on the crystal's structure and ground state.", "Without a U, r²SCAN can turn an insulating sulfide or selenide with moments into a metal, as r²SCAN did GaV₄S₈ in our tests, though most such metals had no gap in HSE06 either.", "r²SCAN can give a metal moments that are too large, or that the real one lacks, and can choose the wrong order."], "caution": "The crystal's structure or ground state is in some doubt; see the notes after the results.", "structure": {"cell": {"a": 9.859}, "sites": [["Cu", "4a", 0, 0, 0], ["Co", "4c", 0.25, 0.25, 0.25], ["Cr", "16e", 0.6261, 0.6261, 0.6261], ["S", "16e", 0.3818, 0.3818, 0.3818], ["S", "16e", 0.8674, 0.8674, 0.8674]], "relaxed_in": "r²SCAN", "starting_structure": "a calculated one from the Materials Project"}, "values": {"filled_shells": {"Cu 3d": {"electrons_per_atom": 9.6, "centre_eV": -2.0, "lower_mark_eV": -3.8, "upper_mark_eV": -0.7}, "Co 3d": {"electrons_per_atom": 7.4, "centre_eV": -2.61, "lower_mark_eV": -4.8, "upper_mark_eV": -0.7}, "Cr 3d": {"electrons_per_atom": 4.7, "centre_eV": -2.22, "lower_mark_eV": -5.6, "upper_mark_eV": -0.7}, "S 3p": {"electrons_per_atom": 4.7, "centre_eV": -3.33, "lower_mark_eV": -5.3, "upper_mark_eV": -1.0}}, "states_at_the_fermi_level_per_eV_per_atom": 0.51, "mean_states_per_eV_per_atom_in_ranges_from_the_fermi_level": {"−1.5 to 0 eV": 0.95, "−0.3 to 0 eV": 0.44, "0 to 0.3 eV": 0.24, "0 to 1.5 eV": 0.19}, "shares_at_the_fermi_level_percent": {"S 3p": 48, "Cr 3d": 21, "Co 3d": 17, "Cu 3d": 10, "the rest": 4}, "states_at_the_fermi_level_per_eV_per_atom_of_its_element": {"Cu 3d": 0.72, "Co 3d": 1.23, "Cr 3d": 0.36, "S 3p": 0.43}}, "ground_state": {"method": "r²SCAN", "program": "our DFT code", "energy_above_hull_meV_per_atom": 5, "magnetic_order": "ferrimagnetic"}, "notes_on_the_results": {"notes": ["Within 1.5 eV of the Fermi level the density of states, per eV and atom and averaged over about 0.1 eV, is highest (1.61) at −1.10 eV. It stays above half of that from −2.28 to −0.78 eV, which reaches beyond those 1.5 eV. Unaveraged, it is under 0.002, as in a gap or a very light band, from about +0.23 to +0.88 eV.", "The remaining notes are on the crystal's structure and ground state.", "The Co ions lie on a symmetry axis and, by a rough count from the net moment, may have their d level partly filled, and no run started from a Jahn–Teller distortion that alternates from ion to ion. So r²SCAN could have missed a gap that needs such a distortion, or an order of the orbitals or charges.", "The ground state's Fermi level lies about 0.2 eV below a gap of about 0.6 eV, with 1 hole between them for every 14 atoms."]}, "run_times": {"this_property": ["Our DFT code, r²SCAN single point with density of states (14 atoms, 6×6×6 k-mesh, 12×12×12 k-mesh for the density of states, spin-polarised): 49 s on 16 vCPUs (AMD EPYC)."]}}